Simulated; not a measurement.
{"formula": "CaIrO3", "space_group": "Cmcm", "property": "the thermal expansion, the Grüneisen parameter, and the volume and bulk modulus when warm", "method": {"name": "quasi-harmonic phonons, starting from the crystal as relaxed in r²SCAN", "program": "The DFT code; the learned potential PET-OMat", "settings": {"functional": "PBEsol", "axes": false}, "run_in": "PBEsol", "by_quantity": ["bulk modulus: PBEsol, Reuss's bound at 300 K, on the crystal relaxed again in that", "Grüneisen parameter: PBEsol, quasi-harmonic to first order, at 300 K, on the crystal relaxed again in that", "heat capacity: PBEsol, quasi-harmonic to first order, at constant pressure, with the electrons' part, if any, at 300 K, on the crystal relaxed again in that", "linear thermal expansion: PBEsol, quasi-harmonic to first order, at 300 K, on the crystal relaxed again in that; a mean over directions", "mean linear thermal expansion: PBEsol, quasi-harmonic to first order, on the crystal relaxed again in that; a mean over directions"], "in_general": "Phonons at a few wavevectors are calculated with the crystal pulled and pushed, after relaxing it in the chosen functional. Grüneisen's relation gives the expansion, at the volume of 0 K. Further anharmonicity and magnetic disorder are left out. For 50 simple crystals at 300 K, PBEsol and r²SCAN were typically 5–10% off measurement, and one time in ten a quarter off (Adachi, 2009; Corruccini and Gniewek, 1961; others). The DFT code gives the forces and stresses. Our own scripts take the compliance and the phonons by finite differences, and sum over the modes. Learned potentials, on structures that they relaxed, usually guide the choice of wavevectors and swelling.", "caveats": ["Learned potentials only chose its wavevectors and screened its stability.", "The ground state's runs didn't search the filling of the open d or f shell, so a state of lower energy, perhaps with a gap, may have been missed.", "This first-order formula was chosen here over the full quasi-harmonic one because it matched measured expansions better, and this crystal may have been among those compared."]}, "structure": {"cell": {"a": 3.17, "b": 9.778, "c": 7.288}, "sites": [["Ca", "4c", 0, 0.2483, 0.25], ["Ir", "4a", 0, 0, 0], ["O", "4c", 0, 0.9217, 0.25], ["O", "8f", 0, 0.3745, 0.5506]], "relaxed_in": "r²SCAN", "starting_structure": "a measured one from the Crystallography Open Database"}, "values": {"mean_linear_thermal_expansion_at_300_K_by_PBEsol_in_10⁻⁶/K": 8.7, "mean_linear_thermal_expansion_from_300_to_1000_K_by_PBEsol_in_10⁻⁶/K": 10.3, "mean_Grüneisen_parameter_at_300_K_by_PBEsol": 1.49, "thermal_pressure_coefficient_at_300_K_by_PBEsol_in_MPa/K": 4.39, "Reuss_bulk_modulus_at_300_K_by_PBEsol_in_GPa": "164.8 (and 173.0 at 0 K without vibrations)", "heat_capacity_at_constant_pressure_at_300_K_by_PBEsol_in_J/(K·mol_of_atoms)": 20.2, "volume_at_300_K_with_vibrations_by_PBEsol_in_Å³_per_atom": "11.26 (and 11.13 without them)", "mean_linear_thermal_expansion_at_300_K_in_the_full_quasi-harmonic_approximation_by_PBEsol_in_10⁻⁶/K": 9.1, "share_of_the_positive_part_of_the_expansion_at_300_K_that_modes_with_a_negative_Grüneisen_parameter_cancel_by_PBEsol_in_%": 0}, "notes_on_the_results": {"notes": ["Thermal expansion, quasi-harmonic to first order, in the DFT code with PBEsol, after relaxing the crystal again in that method, to 11.13 Å³ per atom. Its largest moment there is 0.23 μB, where r²SCAN gave 0.41. The phonons are frozen waves at 2 special wavevectors, in supercells of up to 40 atoms, with the crystal pulled and pushed by up to 0.8%. The wavevectors were chosen by the learned potential PET-OMat, which gives 8.8 × 10⁻⁶/K for the mean coefficient, on a structure that the potential relaxed and DFT didn't. In our tests such a set typically missed a denser one's mean coefficient by 1%, and one time in ten by 4%.", "At 300 K the mean linear coefficient is 8.7 × 10⁻⁶/K. The mean coefficient is 3.8 at 100 K, 7.1 at 200 K, 9.6 at 400 K, 10.1 at 500 K, 10.6 at 700 K, 10.9 at 1000 K and 11.2 at 1300 K, and averages 10.3 from 300 to 1000 K. The modes and the stiffness are kept as at 0 K, so a real crystal's coefficient usually rises further when hot.", "At 300 K the coefficient is the mean Grüneisen parameter, 1.49, times the heat capacity, 2.96 J/(K cm³), over three times the bulk modulus, 167.9 GPa by Reuss's bound, all at the volume that zero-point motion gives at 0 K. The first two multiply to the thermal pressure coefficient, by which the pressure rises at fixed volume: 4.39 MPa/K. The full quasi-harmonic approximation, which lets the crystal soften as it swells and here, as a simplification, takes each frequency as a straight line in the strain, gives 9.1 × 10⁻⁶/K, which is no surer.", "The lowest third of the modes, at 148 cm⁻¹ on average and with 45% of their kinetic energy on Ca, have a Grüneisen parameter of 1.88, and add 4.4 × 10⁻⁶/K to the mean coefficient. For the middle third (337 cm⁻¹, 74% on O) those are 1.16 and 2.3, and for the highest (541 cm⁻¹, 95% on O) 1.34 and 1.9. In our test, a finer set of wavevectors typically moved such a parameter by under 0.1, but by up to 0.4, and a frequency by up to 6%. The electrons add 0.1 × 10⁻⁶/K to the mean coefficient. No mode at these wavevectors has a negative Grüneisen parameter.", "Zero-point motion changes the static crystal's volume by +0.75%, and warming to 300 K by a further +0.45%, which makes 11.26 Å³ per atom. That takes the bulk modulus from the static crystal's 173.0 GPa to 164.8. The heat capacity at 300 K is 20.0 J/(K·mol of atoms) at constant volume, and 20.2 at constant pressure. Of each, 0.4 is the electrons'.", "The calculated modes' frequencies follow, in cm⁻¹ at the volume of 0 K, with each one's Grüneisen parameter under an even pressure in brackets. At q = (0, 0, 1/2), which stands for 50.0% of the zone: 56 (1.01), 56 (1.02), 2 × 67 (1.62), 133 (1.53), 134 (1.53), 2 × 148 (2.50), 193 (2.80), 193 (2.79), 234 (2.41), 234 (2.40), 2 × 285 (1.14), 319 (1.20), 319 (1.19), 2 × 360 (0.69), 2 × 433 (1.25), 2 × 474 (1.08), 2 × 514 (1.51), 531 (1.55), 531 (1.54), 2 × 549 (0.95), 667 (1.62), 667 (1.61). At q = (1/2, 1/2, 1/2), which stands for 50.0% of the zone: 155 (0.77), 155 (0.76), 157 (3.09), 157 (3.08), 160 (1.69), 160 (1.71), 2 × 181 (1.49), 246 (1.32), 247 (1.32), 2 × 264 (1.05), 2 × 303 (1.32), 351 (1.34), 352 (1.34), 2 × 374 (1.07), 2 × 433 (1.22), 437 (1.28), 437 (1.27), 2 × 488 (1.57), 2 × 532 (0.96), 2 × 561 (1.35), 660 (1.65), 660 (1.64). Here q is in the reciprocal axes of the conventional cell.", "In DFT the crystal is stable at the wavevectors that were calculated, near the volume that zero-point motion gives it, and hasn't been tested elsewhere. The electrons are smeared by 0.25 eV, which can hide an instability that comes from states near the Fermi level. The crystal is stable throughout the zone in the learned potential PET-OMat, on a structure that the potential relaxed and DFT didn't. Left out are defects, melting and other changes of phase, and any anharmonicity beyond the modes' shift with strain. The spins keep their order at 0 K, so what its loss does to the volume, which makes Invar and other magnets shrink, is left out too."], "on_the_method": {"caveats": ["The wavevectors were chosen by the learned potential PET-OMat, which gives 8.8 × 10⁻⁶/K for the mean coefficient, on a structure that the potential relaxed and DFT didn't. In our tests such a set typically missed a denser one's mean coefficient by 1%, and one time in ten by 4%.", "For the middle third (337 cm⁻¹, 74% on O) those are 1.16 and 2.3, and for the highest (541 cm⁻¹, 95% on O) 1.34 and 1.9. In our test, a finer set of wavevectors typically moved such a parameter by under 0.1, but by up to 0.4, and a frequency by up to 6%."]}}, "run_times": {"this_calculation": ["PBEsol single point (20 atoms, 48 k-points, spin-polarised): 14 s on 4 vCPUs (AMD EPYC).", "PBEsol single point, 78 runs (spin-polarised): from 17 s (20 atoms, 300 k-points) to 2.5 min (40 atoms, 80 k-points) on 16 vCPUs, summing to 50 min.", "PBEsol relaxation, 2 runs (20 atoms, spin-polarised): 40 s (192 k-points, 7 steps) and 58 s (480 k-points, 3 steps) on 16 vCPUs.", "The learned potential PET-OMat, relaxation, and quasi-harmonic phonons in supercells (10-atom unit cell): 48 s on 4 vCPUs (Intel Xeon).", "Together these used 14 vCPU-hours."]}}